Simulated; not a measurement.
{"formula": "TiTaO4", "space_group": "I4_1md", "property": "dielectric response", "method": {"name": "PBEsol+U (U = 4 eV on Ti) perturbation theory, at 0 K, in its magnetic order and averaged over that order's domains", "program": "dft", "known_error": "In our tests of PBEsol on magnetic insulators, nearly all with a U, the electronic permittivity was typically 17% above the measured one (17 crystals, whose mean errors ran from 5 to 40%), and the static one typically 15% off, mostly too high, and at worst by about 43% (19, many measured at room temperature)."}, "notes": ["The indices and the reflectance, at normal incidence, hold well below the gap and above the vibrations, and the polarisability is by Clausius and Mossotti's relation. A single permittivity is a mean over directions, and the single index and the reflectance follow from the mean electronic permittivity. The principal indices are listed lowest first, and the birefringence is their spread.", "Tensors have x along a and y in the plane of a and b, and a Born tensor is that of the atom at its site's listed position, with a row for each direction of the field. An element's sites are numbered in the structure's order.", "The listed frequencies are harmonic, at Γ and transverse, with each degenerate set given once. Stability away from Γ wasn't calculated.", "The static permittivity is for a cell that keeps its shape, so it leaves out any part from a piezoelectric strain.", "The values leave out spin–orbit coupling.", "The remaining notes are on the crystal's structure and ground state.", "r²SCAN+U can choose the wrong magnetic order, or give one to a crystal that really has none.", "A U can give moments to a compound with one d electron that really has none, as it does the metal SrVO₃, and VO₂, whose ions really pair."], "values": {"static_permittivity": 39.4, "electronic_permittivity": 5.49, "ionic_permittivity": 33.9, "refractive_index": 2.34, "principal_refractive_indices": [2.321, 2.321, 2.387], "birefringence": 0.065, "reflectance_below_the_gap": 0.161, "electronic_polarisability_Å3_per_formula_unit": 9.83, "static_permittivity_tensor": [[47.4, 0, 0], [0, 47.4, 0], [0, 0, 23.5]], "electronic_permittivity_tensor": [[5.39, 0, 0], [0, 5.39, 0], [0, 0, 5.7]], "born_charges_e": [{"site": "Ti", "mean": 4.02, "tensor": [[5.45, 0, 0], [0, 2.55, 0], [0, 0, 4.05]]}, {"site": "Ta", "mean": 7.25, "tensor": [[7.59, 0, 0], [0, 6.84, 0], [0, 0, 7.31]]}, {"site": "O1", "mean": -3.01, "tensor": [[-1.34, 0, 0], [0, -4.67, -0.74], [0, -0.31, -3.02]]}, {"site": "O2", "mean": -2.62, "tensor": [[-1.25, 0, 0], [0, -3.94, 0.86], [0, 0.33, -2.67]]}], "infrared_active_frequencies_cm-1": [110, 171, 212, 263, 308, 319, 339, 431, 437, 465, 489, 593, 600, 744], "permittivity_that_each_adds": [7.88, 11.8, 2.64, 1.72, 3.35, 0.59, 2.48, 0.51, 0.08, 0.0, 2.34, 0.52, 0.0, 0.04], "other_optical_frequencies_cm-1": [128, 132, 244, 262, 318, 398, 431, 504, 653, 835], "highest_polar_longitudinal_frequency_cm-1": 791}, "structure": {"cell": {"a": 6.655, "c": 6.192}, "sites": [["Ti", "4a", 0, 0, 0], ["Ta", "4a", 0, 0, 0.4887], ["O", "8b", 0, 0.1981, 0.7373], ["O", "8b", 0, 0.2017, 0.2631]], "relaxed_in": "r²SCAN+U (U = 1.4 eV on Ti)", "starting_structure": "a calculated one from the Materials Project"}, "ground_state": {"method": "r²SCAN+U", "program": "dft", "energy_above_hull_meV_per_atom": 0, "magnetic_order": "antiferromagnetic"}, "notes_on_the_results": {"notes": ["Perturbation theory here doesn't take r²SCAN+U with spin, so the crystal was relaxed again in PBEsol+U, with a U of 4 eV on Ti. These results are for that crystal, and the structure that is given is the one from which it began. The new cell is 0.2% larger, and its gap on the k-mesh is 2.11 eV.", "Of the 33.9 that the ions add to the mean permittivity, 11.8 comes from the vibration at 171 cm⁻¹ (kinetic energy 49% Ta and 48% O), 7.88 from that at 110 cm⁻¹ (44% Ta, 29% O and 28% Ti) and 3.35 from that at 308 cm⁻¹ (59% O and 33% Ta). The polar vibrations' mean frequency, weighted by what each adds and taken over inverse squares, is 167 cm⁻¹.", "The lowest optical vibration's kinetic energy is 44% Ta, 29% O and 28% Ti, and the highest one's 100% O."]}, "run_times": {"this_property": ["PBEsol+U single point, 4 runs (24 atoms, spin-polarised): from 20 s (18 k-points, light settings) to 84 s (32 k-points) on 4 vCPUs (Intel Xeon), summing to 3.1 min.", "PBEsol+U single point (24 atoms, 128 k-points, spin-polarised): 60 s on 16 vCPUs (AMD EPYC).", "PBEsol+U search for the lowest filling of the orbitals, 2 runs (24 atoms, 16 k-points, spin-polarised, light settings): 15 s to 2.0 min each on 4 vCPUs (Intel Xeon).", "PBEsol+U relaxation (24 atoms, 32 k-points, spin-polarised, 5 steps): 52 s on 16 vCPUs (Intel Xeon).", "PBEsol+U single point with band energies, 2 runs (24 atoms, 128 k-points, spin-polarised): 42 s (bands at 46 k-points) and 52 s (bands at 88 k-points) on 16 vCPUs (AMD EPYC).", "PBEsol+U DFPT Γ-point phonons, permittivity and Born charges with their ground state (24 atoms, 63 k-points, 256-point k-mesh for the field's response in a reduced basis, spin-polarised): 16 min on 32 vCPUs (AMD EPYC).", "Together these used 9.9 vCPU-hours."]}}